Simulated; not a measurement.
{"material": "amorphous HfSiO₄", "defect": "Ir in place of Hf", "method": "These results are calculated by density functional theory, in the hybrid HSE06 unless a key names another functional. The film is modelled by 6 periodic cells, with no surface, which were chosen from 8 for a low energy, a wide gap and few dangling bonds. First the learned potential PET-MAD-S 1.6 quenched them from the melt at about 70 K/ps, with springs to keep hot anions from pairing. r²SCAN then aged each by keeping whichever of over 100 local disturbances lowered it, and r²SCAN+rVV10 relaxed it to zero stress. Plain r²SCAN then relaxed its atoms once more. Each site is a random Hf atom of a cell. The film only relaxes about the defect, and isn't melted or annealed with it, so an impurity that was there during growth may be bonded otherwise. Our plane-wave PAW DFT code relaxed each charge at fixed volume and spin, first in r²SCAN (500 eV) from distorted starts and from the neighbouring charges' structures, and then in HSE06 (450 eV) from the best of those, at Γ. Spin–orbit coupling and zero-point motion are left out. Charged cells have Kumagai and Oba's correction, and vertical levels that of Gake et al., both in our own code, with the film's dielectric constants from perturbation theory in r²SCAN, at Γ in one to three of its cells.", "known_error": "In our tests, mostly on vacancies, H and main-group guests in oxides and nitrides, a site's thermodynamic level in HSE06 moved by 0.05 eV in VASP at the same structures (root mean square), by 0.2 in a cell four times as large, and by 0.2 with 60% more starts, which moved a mean of six sites by 0.1. Most hardly moved, and a few by 1 eV or more. Those starts moved HSE06's vertical levels by 0.4 eV, and formation energies in both HSE06 and r²SCAN by 0.2, apart from two sites in Si₃N₄. Where we compared them, HSE06's gaps of such cells lay from about 1.5 eV under measured ones (SiO₂ and AlN) to about 1 over (Nb₂O₅), so whether a level near an edge is in a real film's gap isn't settled.", "check_against_measurements": "In HSE06, eleven vertical levels in amorphous oxides were 0.9 eV from measured absorption, photoemission and detrapping energies (root mean square), which misses our bar of 0.6, though an absorption also has the attraction that these leave out. The error in a change was 1.2 eV, against 2.1 for predicting none. HSE06's thermodynamic levels in two silicate glasses failed against redox potentials in melts: under 80% of pairs were in order, and changes were worse than predicting none. A melt compensates each charge and these cells don't, and the errors follow the defect's charge, by about 1 eV for each unit.", "definitions": "A level is the Fermi level at which two relaxed charges are equal in energy, whatever barrier lies between them. A vertical level keeps the atoms of its first charge, and has no attraction between electron and hole. Each method's edges are its own highest filled and lowest empty levels of the same cell with nothing added. They can be tail states, and they and the film's own traps can lie on the miscoordinated atoms that a fast quench leaves. U is the level at which a charge gains an electron less that at which it loses one. It is given only at sites where every carrier is on or beside the defect, and the spin on the Ir changes in both steps with no bond between anions made or broken, so its mean needn't be the difference of the mean levels. A carrier counts as spread if under about half of it lies in a sphere of 15 atoms' volume. So small a cell can't hold a shallow, hydrogen-like state. A state with no unpaired electron is spin-restricted. Each method has its own state of each charge, which is the lowest that it found, except that one with a spread carrier has to be 0.7 eV lower to count, and one with a carrier trapped elsewhere 0.5 eV. Charges that weren't tried can be lower, as the film itself can trap further carriers. A bond is any contact within 0.45 Å of the covalent radii's sum that no third atom bridges at over 80°. Formation energies have the Fermi level at the method's own valence edge, and exchange atoms with fcc Ir and hcp Hf. They leave out what the glass itself gained, where undoing the defect shows a gain. If the Ir held all the change, its formal valence would be the charge plus 4. An atom's spin or share is that in its Voronoi cell.", "charges_tried": ["+1", "0", "−1", "−2", "−3"], "site": "1 of 6", "place_angstrom": [1.31, 0.48, 5.88], "bonds_of_the_Hf_that_was_there_in_r2scan": "O at 2.12, O at 2.15, O at 2.15, O at 2.17, O at 2.19, O at 2.21, O at 2.29, O at 2.53 Å", "the_host_cells_atoms_by_number_of_bonds_in_r2scan": {"Hf": {"5": 2, "6": 12, "7": 2, "8": 2}, "O": {"2": 36, "3": 31, "4": 5}, "Si": {"4": 17, "5": 1}}, "structure_before_relaxing_made_from_the_r2scan_host": {"lattice_angstrom": [[11.572, 0.355, 0.356], [0.357, 11.033, -0.283], [0.352, -0.285, 11.253]], "positions_angstrom": {"Hf1": [3.25, 3.2, 6.67], "Hf2": [8.77, 5.44, 6.01], "Hf3": [0.59, 6.2, 6.61], "Hf4": [2.67, 8.62, 6.15], "Hf5": [2.84, 6.57, 9.41], "Hf6": [0.67, 9.71, -0.12], "Hf7": [3.5, 2.41, 3.36], "Hf8": [0.32, 1.63, 1.77], "Hf9": [6.57, 3.13, 6.55], "Hf10": [3.47, 0.75, 0.31], "Hf11": [0.49, 3.52, 4.79], "Hf12": [5.27, 6.72, 6.67], "Hf13": [10.59, 7.65, 10.1], "Hf14": [1.68, 0.74, 9.2], "Hf15": [11.48, 4.37, 10.07], "Hf16": [6.05, 4.79, 9.26], "Hf17": [9.54, 1.51, 6.75], "O18": [0.95, 11.45, 3.17], "O19": [2.25, 2.2, 5.0], "O20": [1.36, 9.3, 1.7], "O21": [9.23, 7.22, 6.86], "O22": [10.44, 0.63, 1.52], "O23": [2.72, 4.37, 1.02], "O24": [3.57, 7.61, -0.39], "O25": [12.03, 2.6, 9.55], "O26": [6.79, 7.86, 6.3], "O27": [2.51, 6.87, 7.48], "O28": [1.27, 7.74, 10.05], "O29": [8.77, 8.81, 4.76], "O30": [7.35, 1.3, 6.93], "O31": [4.82, 6.25, 8.56], "O32": [0.79, 5.78, 1.98], "O33": [4.19, 7.6, 5.08], "O34": [7.98, 6.93, 1.69], "O35": [8.7, 7.55, 10.51], "O36": [-0.24, 2.93, 3.08], "O37": [8.14, 6.01, 4.29], "O38": [10.87, 5.4, 5.78], "O39": [4.35, 8.7, 7.47], "O40": [11.38, 2.32, 6.17], "O41": [5.96, 10.83, 7.88], "O42": [2.33, 1.64, 7.45], "O43": [4.88, 3.63, 7.69], "O44": [1.59, -0.82, 7.57], "O45": [10.54, 9.04, 8.75], "O46": [7.94, 2.31, 10.97], "O47": [0.63, 8.27, 6.69], "O48": [7.37, 4.51, 2.29], "O49": [1.61, 0.21, 11.35], "O50": [9.88, 5.38, 2.55], "O51": [4.13, 5.16, 5.46], "O52": [1.75, 9.58, 4.54], "O53": [8.53, -0.8, 2.84], "O54": [9.13, 0.39, 5.13], "O55": [3.86, 10.68, 9.33], "O56": [8.26, 9.83, 7.06], "O57": [7.31, 3.33, 8.68], "O58": [2.26, 4.65, 9.83], "O59": [8.8, 3.46, 6.42], "O60": [4.78, 4.02, 10.45], "O61": [3.35, 6.24, 2.9], "O62": [3.01, 2.12, 10.37], "O63": [1.59, 4.37, 6.51], "O64": [11.44, 6.11, 8.83], "O65": [4.05, 9.95, 0.64], "O66": [9.31, 1.62, 8.73], "O67": [11.15, 5.99, 11.46], "O68": [11.04, 9.53, 3.81], "O69": [12.18, 10.65, 9.55], "O70": [4.76, 1.98, 5.74], "O71": [7.08, 1.96, 2.25], "O72": [11.33, 11.1, 6.94], "O73": [7.05, 5.64, 10.69], "O74": [2.15, 4.15, 3.54], "O75": [9.59, 4.01, 9.84], "O76": [5.38, 1.24, 0.36], "O77": [3.33, -0.32, 5.83], "O78": [6.33, 10.63, 5.29], "O79": [10.3, 9.41, 0.4], "O80": [6.86, 3.3, 4.59], "O81": [6.02, 8.14, 0.68], "O82": [4.99, 3.48, 2.77], "O83": [5.7, 8.91, 9.7], "O84": [4.37, 0.65, 3.6], "O85": [2.46, 1.77, 1.84], "O86": [7.9, 0.17, 0.53], "O87": [1.85, 6.72, 5.0], "O88": [11.48, 3.96, 0.87], "O89": [6.81, 5.27, 6.91], "Si90": [6.59, 3.31, 3.01], "Si91": [7.07, 10.86, 6.71], "Si92": [3.26, 3.67, 10.72], "Si93": [2.26, 5.2, 2.3], "Si94": [9.12, -0.37, 1.41], "Si95": [0.91, 9.81, 3.16], "Si96": [11.12, 5.43, 1.56], "Si97": [4.96, 9.76, 8.54], "Si98": [8.31, 8.41, 6.26], "Si99": [9.52, 10.05, 4.04], "Si100": [4.74, 8.7, -0.11], "Si101": [7.26, 7.19, 0.26], "Si102": [11.75, 9.94, 8.05], "Si103": [6.94, 1.49, 0.7], "Si104": [8.58, 2.77, 9.56], "Si105": [3.35, 6.29, 4.53], "Si106": [4.61, 0.39, 5.17], "Si107": [8.31, 5.74, 2.7], "Ir108": [1.31, 0.48, 5.88]}}, "gap_in_hse06_ev": 5.88, "gap_in_r2scan_ev": 4.72, "levels": [{"charges": "+1/0", "above_valence_edge_in_hse06_ev": 1.56, "below_conduction_edge_in_hse06_ev": 4.32, "above_valence_edge_in_r2scan_ev": 0.96}, {"charges": "0/−1", "above_valence_edge_in_hse06_ev": 2.47, "below_conduction_edge_in_hse06_ev": 3.41, "above_valence_edge_in_r2scan_ev": 1.83}, {"charges": "−1/−2", "above_valence_edge_in_hse06_ev": 3.96, "below_conduction_edge_in_hse06_ev": 1.92, "above_valence_edge_in_r2scan_ev": 3.13}, {"charges": "−2/−3", "above_valence_edge_in_hse06_ev": 4.44, "below_conduction_edge_in_hse06_ev": 1.44, "above_valence_edge_in_r2scan_ev": 3.52}], "vertical_levels": [{"from_charge": "+1", "to_charge": "0", "above_valence_edge_in_hse06_ev": 2.81, "below_conduction_edge_in_hse06_ev": 3.07}, {"from_charge": "0", "to_charge": "+1", "above_valence_edge_in_hse06_ev": 0.37, "below_conduction_edge_in_hse06_ev": 5.51}, {"from_charge": "0", "to_charge": "−1", "above_valence_edge_in_hse06_ev": 3.52, "below_conduction_edge_in_hse06_ev": 2.36}, {"from_charge": "−1", "to_charge": "0", "above_valence_edge_in_hse06_ev": 1.46, "below_conduction_edge_in_hse06_ev": 4.42}, {"from_charge": "−1", "to_charge": "−2", "above_valence_edge_in_hse06_ev": 6.49, "below_conduction_edge_in_hse06_ev": -0.61, "notes_on_hse06": ["Here it lies within the conduction band."]}, {"from_charge": "−2", "to_charge": "−1", "above_valence_edge_in_hse06_ev": 2.2, "below_conduction_edge_in_hse06_ev": 3.68}, {"from_charge": "−2", "to_charge": "−3", "above_valence_edge_in_hse06_ev": 6.26, "below_conduction_edge_in_hse06_ev": -0.38, "notes_on_hse06": ["Here it lies within the conduction band."]}, {"from_charge": "−3", "to_charge": "−2", "above_valence_edge_in_hse06_ev": 2.99, "below_conduction_edge_in_hse06_ev": 2.89}], "u_by_charge_in_hse06_ev": {"0": 0.91, "−1": 1.49, "−2": 0.48}, "states_in_hse06": [{"charge": "+1", "unpaired_electrons": 2, "carriers": "on or beside the defect", "lowest_of_the_charges_tried_at_fermi_levels": "below 1.56 eV", "formation_energy_in_r2scan_ev": 9.12, "correction_included_in_hse06_ev": 0.07, "bonds_of_the_added_Ir": "O at 1.86, O at 1.91, O at 1.94, O at 1.96, O at 1.99, O at 2.05 Å", "atoms_with_most_spin": [{"atom": "Ir108", "spin": 1.14}, {"atom": "O18", "spin": 0.32, "from_the_added_atom_angstrom": 1.9, "bonds": "Si at 1.68, Ir at 1.86 Å"}, {"atom": "O44", "spin": 0.14, "from_the_added_atom_angstrom": 1.9, "bonds": "Ir at 1.91, Hf at 2.15, Hf at 2.22 Å"}, {"atom": "O42", "spin": 0.13, "from_the_added_atom_angstrom": 2.0, "bonds": "Ir at 1.96, Hf at 2.08, Hf at 2.11 Å"}], "other_minima": [{"uncorrected_energy_over_this_in_hse06_ev": 0.56, "unpaired_electrons": 0}], "unpaired_electrons_tried_in_either_method": [0, 2, 4], "starts": {"HSE06": 2, "r²SCAN": 12}, "largest_force_ev_per_angstrom": 0.013, "relaxed_positions_of_atoms_that_moved_over_0.15_angstrom": {"Hf1": [3.39, 3.4, 6.59], "Hf5": [2.96, 6.46, 9.48], "Hf7": [3.45, 2.55, 3.11], "Hf8": [0.27, 1.78, 1.4], "Hf10": [3.45, 0.8, 0.15], "Hf14": [1.61, 0.68, 9.0], "O18": [1.42, 11.23, 3.93], "O19": [2.42, 2.41, 4.91], "O20": [1.31, 9.74, 1.69], "O22": [10.41, 0.77, 1.36], "O24": [3.54, 7.77, -0.4], "O26": [6.88, 7.84, 6.13], "O28": [1.28, 7.6, 10.14], "O29": [8.92, 8.89, 4.74], "O31": [4.98, 6.49, 8.53], "O32": [0.82, 5.86, 1.79], "O36": [-0.11, 2.51, 3.13], "O40": [11.6, 2.22, 6.34], "O42": [2.49, 1.71, 7.39], "O43": [4.94, 3.79, 7.71], "O44": [1.52, -0.57, 7.17], "O45": [10.37, 8.84, 8.79], "O48": [7.52, 4.39, 2.34], "O49": [1.59, 0.24, 11.09], "O52": [2.23, 8.89, 4.16], "O53": [8.8, -0.8, 2.84], "O54": [9.23, 0.5, 5.08], "O55": [3.81, 10.72, 9.17], "O58": [1.92, 4.67, 9.99], "O60": [4.32, 4.69, 10.18], "O62": [3.12, 2.24, 10.28], "O67": [10.99, 5.9, 11.45], "O68": [11.25, 9.61, 4.01], "O69": [12.3, 10.41, 9.35], "O70": [4.87, 1.99, 5.93], "O72": [10.89, 10.84, 7.08], "O73": [6.95, 5.6, 10.79], "O74": [2.0, 4.18, 3.45], "O77": [3.4, -0.26, 5.7], "O84": [4.43, 0.92, 3.6], "O85": [2.37, 1.68, 1.7], "O87": [1.83, 6.55, 5.07], "Si92": [3.11, 3.78, 10.69], "Si95": [1.18, 9.69, 3.3], "Si99": [9.72, 10.12, 4.07], "Si102": [11.46, 9.75, 8.05], "Si106": [4.72, 0.54, 5.13], "Ir108": [1.76, 0.78, 5.83]}}, {"charge": "0", "unpaired_electrons": 1, "carriers": "on or beside the defect", "lowest_of_the_charges_tried_at_fermi_levels": "above 1.56 eV and below 2.47 eV", "formation_energy_in_r2scan_ev": 10.08, "bonds_of_the_added_Ir": "O at 1.93, O at 1.94, O at 1.96, O at 2.03, O at 2.06, O at 2.20 Å", "atoms_with_most_spin": [{"atom": "Ir108", "spin": 0.68}, {"atom": "O42", "spin": 0.11, "from_the_added_atom_angstrom": 1.9, "bonds": "Ir at 1.93, Hf at 2.05, Hf at 2.19 Å"}], "unpaired_electrons_tried_in_either_method": [1, 3, 5], "starts": {"HSE06": 1, "r²SCAN": 12}, "largest_force_ev_per_angstrom": 0.032, "relaxed_positions_of_atoms_that_moved_over_0.15_angstrom": {"Hf1": [3.4, 3.37, 6.54], "Hf13": [10.55, 7.54, 10.23], "Hf17": [9.67, 1.45, 6.81], "O18": [0.89, 11.51, 2.88], "O19": [2.38, 2.28, 4.92], "O22": [10.42, 0.65, 1.34], "O40": [11.65, 2.07, 6.23], "O42": [2.5, 1.77, 7.45], "O44": [1.61, -0.64, 7.47], "O45": [10.35, 8.85, 8.84], "O52": [1.89, 9.88, 4.53], "O68": [11.13, 9.62, 3.97], "O69": [12.18, 10.48, 9.49], "O72": [10.92, 10.85, 7.12], "O77": [3.54, -0.29, 5.97], "Si102": [11.45, 9.78, 8.14], "Si106": [4.75, 0.48, 5.18], "Ir108": [1.85, 0.66, 6.02]}}, {"charge": "−1", "unpaired_electrons": 0, "carriers": "on or beside the defect", "lowest_of_the_charges_tried_at_fermi_levels": "above 2.47 eV and below 3.96 eV", "formation_energy_in_r2scan_ev": 11.91, "correction_included_in_hse06_ev": 0.25, "bonds_of_the_added_Ir": "O at 1.99, O at 2.00, O at 2.02, O at 2.04, O at 2.19, O at 2.24 Å", "other_minima": [{"uncorrected_energy_over_this_in_hse06_ev": 0.78, "unpaired_electrons": 2}], "unpaired_electrons_tried_in_either_method": [0, 2, 4], "starts": {"HSE06": 2, "r²SCAN": 18}, "largest_force_ev_per_angstrom": 0.03, "relaxed_positions_of_atoms_that_moved_over_0.15_angstrom": {"Hf1": [3.37, 3.3, 6.59], "Hf17": [9.68, 1.46, 6.8], "O18": [0.87, 11.51, 2.86], "O22": [10.42, 0.67, 1.33], "O40": [11.57, 2.17, 6.28], "O42": [2.52, 1.8, 7.55], "O45": [10.44, 8.86, 8.82], "O52": [1.92, 9.85, 4.48], "O68": [11.13, 9.62, 3.96], "O72": [10.91, 10.86, 7.11], "O77": [3.56, -0.36, 6.05], "Si102": [11.54, 9.81, 8.11], "Ir108": [1.83, 0.63, 6.04]}}, {"charge": "−2", "unpaired_electrons": 1, "carriers": "on or beside the defect", "lowest_of_the_charges_tried_at_fermi_levels": "above 3.96 eV and below 4.44 eV", "formation_energy_in_r2scan_ev": 15.04, "correction_included_in_hse06_ev": 0.77, "bonds_of_the_added_Ir": "O at 2.01, O at 2.02, O at 2.05, O at 2.10, O at 2.32 Å", "atoms_with_most_spin": [{"atom": "Ir108", "spin": 0.77}, {"atom": "O42", "spin": 0.15, "from_the_added_atom_angstrom": 2.3, "bonds": "Hf at 1.93, Hf at 2.04, Ir at 2.32 Å"}], "other_minima": [{"uncorrected_energy_over_this_in_hse06_ev": 0.34, "unpaired_electrons": 1}], "unpaired_electrons_tried_in_either_method": [1, 3], "starts": {"HSE06": 2, "r²SCAN": 23}, "largest_force_ev_per_angstrom": 0.014, "relaxed_positions_of_atoms_that_moved_over_0.15_angstrom": {"Hf3": [0.78, 6.15, 6.72], "Hf4": [2.73, 9.14, 5.9], "Hf5": [2.97, 6.4, 9.54], "Hf6": [0.65, 9.61, -0.27], "Hf7": [3.48, 2.63, 3.16], "Hf13": [10.57, 7.49, 10.09], "Hf16": [6.06, 4.93, 9.16], "O18": [0.97, 11.29, 2.82], "O19": [2.41, 2.47, 4.88], "O20": [1.18, 9.07, 1.53], "O21": [9.09, 7.23, 6.82], "O22": [10.38, 0.65, 1.32], "O23": [2.92, 4.39, 1.07], "O26": [6.67, 7.85, 6.04], "O27": [2.6, 6.37, 7.63], "O28": [1.28, 7.57, 10.03], "O31": [5.02, 6.54, 8.58], "O32": [0.86, 5.86, 1.74], "O33": [4.01, 7.66, 5.14], "O35": [8.66, 7.38, 10.48], "O40": [11.43, 2.29, 6.32], "O42": [2.77, 1.9, 7.84], "O43": [4.97, 3.88, 7.62], "O44": [1.43, -0.47, 7.41], "O45": [10.65, 8.73, 8.63], "O47": [1.02, 8.31, 6.77], "O48": [7.61, 4.38, 2.32], "O50": [9.99, 5.5, 2.65], "O52": [2.13, 9.25, 4.05], "O53": [8.72, -0.87, 2.81], "O56": [8.09, 9.74, 7.05], "O57": [7.2, 3.29, 8.79], "O58": [1.91, 4.64, 10.08], "O60": [4.31, 4.62, 10.09], "O64": [11.31, 5.96, 8.82], "O67": [10.99, 5.92, 11.46], "O68": [11.15, 9.53, 3.97], "O69": [12.22, 10.5, 9.44], "O70": [4.9, 2.07, 5.88], "O72": [10.86, 10.77, 7.02], "O73": [6.92, 5.53, 10.81], "O74": [2.06, 4.23, 3.42], "O77": [3.44, -0.13, 5.89], "O79": [10.25, 9.38, 0.26], "O82": [5.11, 3.6, 2.76], "O84": [4.39, 0.91, 3.62], "O86": [7.78, 0.07, 0.59], "O87": [1.71, 6.46, 4.95], "Si92": [3.12, 3.75, 10.74], "Si95": [0.99, 9.68, 3.01], "Si98": [8.19, 8.39, 6.15], "Si106": [4.7, 0.6, 5.15], "Ir108": [1.71, 0.95, 6.02]}}, {"charge": "−3", "unpaired_electrons": 0, "carriers": "on or beside the defect", "lowest_of_the_charges_tried_at_fermi_levels": "above 4.44 eV", "formation_energy_in_r2scan_ev": 18.56, "correction_included_in_hse06_ev": 1.71, "bonds_of_the_added_Ir": "O at 2.00, O at 2.04, O at 2.06, O at 2.22 Å", "unpaired_electrons_tried_in_either_method": [0, 2, 4], "starts": {"HSE06": 1, "r²SCAN": 21}, "largest_force_ev_per_angstrom": 0.012, "relaxed_positions_of_atoms_that_moved_over_0.15_angstrom": {"Hf3": [0.8, 6.15, 6.71], "Hf4": [2.79, 9.3, 5.78], "Hf5": [2.97, 6.41, 9.53], "Hf6": [0.66, 9.67, -0.3], "Hf7": [3.43, 2.29, 3.48], "Hf12": [5.16, 6.82, 6.64], "Hf13": [10.62, 7.48, 10.13], "Hf14": [1.79, 0.84, 9.01], "Hf16": [6.04, 4.9, 9.12], "O18": [0.87, 11.26, 2.76], "O19": [2.18, 2.1, 5.16], "O20": [1.15, 9.04, 1.47], "O22": [10.4, 0.67, 1.23], "O23": [2.87, 4.42, 1.07], "O24": [3.58, 7.78, -0.39], "O26": [6.67, 7.92, 6.1], "O27": [2.58, 6.35, 7.63], "O28": [1.26, 7.59, 10.01], "O31": [4.98, 6.51, 8.58], "O32": [0.77, 5.61, 2.01], "O33": [3.97, 7.66, 5.13], "O35": [8.71, 7.36, 10.47], "O36": [-0.03, 2.94, 2.98], "O40": [11.02, 2.43, 5.87], "O41": [5.91, 10.78, 7.69], "O42": [2.99, 2.08, 8.05], "O43": [5.0, 3.82, 7.56], "O44": [2.01, -0.35, 7.41], "O45": [10.56, 8.8, 8.66], "O47": [1.03, 8.33, 6.79], "O50": [9.8, 5.23, 2.54], "O52": [2.1, 9.18, 3.94], "O53": [8.73, -0.78, 2.8], "O57": [7.2, 3.27, 8.8], "O58": [1.92, 4.66, 10.07], "O59": [8.73, 3.47, 6.56], "O60": [4.32, 4.59, 10.09], "O62": [3.05, 2.2, 10.56], "O63": [1.53, 4.22, 6.56], "O64": [11.32, 6.01, 8.82], "O65": [4.22, 10.03, 0.68], "O68": [11.12, 9.47, 3.93], "O69": [12.38, 10.48, 9.34], "O72": [11.22, 10.93, 7.05], "O73": [6.94, 5.53, 10.75], "O77": [3.79, -0.47, 5.56], "O78": [6.67, 10.78, 5.1], "O79": [10.25, 9.41, 0.24], "O82": [4.91, 3.44, 2.91], "O84": [4.63, 0.7, 3.43], "O87": [1.68, 6.36, 4.92], "Si92": [3.11, 3.77, 10.76], "Si95": [0.96, 9.65, 2.96], "Si98": [8.21, 8.4, 6.14], "Si102": [11.71, 9.73, 8.05], "Si106": [4.91, 0.44, 4.98], "Ir108": [0.8, 0.76, 6.27]}}]}